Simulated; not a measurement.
{"formula": "Gd3CdAlS7", "space_group": "P6_3", "property": "shifts of the vibrations at Γ with pressure", "method": {"name": "harmonic modes at Γ, from force constants by displacements in r²SCAN, in cells with 2% less and more volume, with the shape and atoms relaxed, in the same magnetic order", "program": "The DFT code, with our own scripts for the modes and their slopes", "known_error": "We haven't tested a magnet's slopes against measurement, but in 14 insulators without moments, half of 62 measured slopes, all under 10 cm⁻¹ per GPa, were met within 0.4."}, "notes": ["A Grüneisen parameter is −d ln ν/d ln V, and a slope is that times the frequency over the bulk modulus, both at zero pressure and 0 K.", "Under 50 cm⁻¹ neither a Grüneisen parameter nor a slope counts as a value, since a small error in the forces can change them much.", "In our tests, two codes' Grüneisen parameters differed by up to 0.15 for lines above 170 cm⁻¹, and mostly by up to 0.4 for those from 90 to 150, and none under 90 was compared. For a line near 90 cm⁻¹ that pressure softens fast, they were −5.9 and −4.4.", "Polar modes are taken at their transverse frequencies.", "The magnetic order lowers the symmetry, and so splits some lines. Their means are given.", "The remaining notes are on the crystal's structure and ground state.", "The gap in r²SCAN is typically 20 to 30% too narrow, by our tests.", "r²SCAN can choose the wrong magnetic order, or give one to a crystal that really has none."], "caution": "The crystal's structure or ground state is in some doubt; see the notes after the results.", "structure": {"cell": {"a": 9.806, "c": 6.263}, "sites": [["Gd", "6c", 0.1525, 0.3818, 0], ["Cd", "2a", 0, 0, 0.316], ["Al", "2b", "1/3", "2/3", 0.4234], ["S", "2b", "1/3", "2/3", 0.7835], ["S", "6c", 0.0957, 0.5734, 0.2683], ["S", "6c", 0.1104, 0.2556, 0.5837]], "relaxed_in": "r²SCAN", "starting_structure": "a calculated one from the Materials Project"}, "values": {"highest_mode_slope_cm-1_per_GPa": 7.3, "highest_mode_gruneisen_parameter": 0.93, "least_gruneisen_parameter_of_modes_from_50_cm-1": 0.46, "modes": [{"frequency_cm-1": 46, "symmetry": "A", "allowed_in": "Raman and infrared", "gruneisen_parameter": null, "slope_cm-1_per_GPa": null, "kinetic_energy_and_motion": "Gd 90%"}, {"frequency_cm-1": 63, "symmetry": "B", "allowed_in": "neither Raman nor infrared", "gruneisen_parameter": 3.3, "slope_cm-1_per_GPa": 3.5, "kinetic_energy_and_motion": "Gd 93%"}, {"frequency_cm-1": 67, "symmetry": "E2", "allowed_in": "Raman", "gruneisen_parameter": 1.8, "slope_cm-1_per_GPa": 2.0, "kinetic_energy_and_motion": "Gd 84%"}, {"frequency_cm-1": 73, "symmetry": "E1", "allowed_in": "Raman and infrared", "gruneisen_parameter": 2.5, "slope_cm-1_per_GPa": 3.0, "kinetic_energy_and_motion": "Gd 74%, Cd 21%"}, {"frequency_cm-1": 75, "symmetry": "A", "allowed_in": "Raman and infrared", "gruneisen_parameter": 1.6, "slope_cm-1_per_GPa": 2.0, "kinetic_energy_and_motion": "Cd 73%, Gd 16%"}, {"frequency_cm-1": 79, "symmetry": "E1", "allowed_in": "Raman and infrared", "gruneisen_parameter": 0.7, "slope_cm-1_per_GPa": 0.9, "kinetic_energy_and_motion": "Gd 76%, Cd 17%"}, {"frequency_cm-1": 80, "symmetry": "E2", "allowed_in": "Raman", "gruneisen_parameter": 1.0, "slope_cm-1_per_GPa": 1.4, "kinetic_energy_and_motion": "Cd 50%, Gd 42%"}, {"frequency_cm-1": 85, "symmetry": "B", "allowed_in": "neither Raman nor infrared", "gruneisen_parameter": 0.7, "slope_cm-1_per_GPa": 1.0, "kinetic_energy_and_motion": "Gd 77%"}, {"frequency_cm-1": 86, "symmetry": "E2", "allowed_in": "Raman", "gruneisen_parameter": 1.0, "slope_cm-1_per_GPa": 1.4, "kinetic_energy_and_motion": "Gd 82%"}, {"frequency_cm-1": 99, "symmetry": "E2", "allowed_in": "Raman", "gruneisen_parameter": 1.1, "slope_cm-1_per_GPa": 1.9, "kinetic_energy_and_motion": "Gd 61%, Cd 27%"}, {"frequency_cm-1": 113, "symmetry": "E1", "allowed_in": "Raman and infrared", "gruneisen_parameter": 1.2, "slope_cm-1_per_GPa": 2.4, "kinetic_energy_and_motion": "Gd 39%, Cd 29%, S 26%"}, {"frequency_cm-1": 121, "symmetry": "B", "allowed_in": "neither Raman nor infrared", "gruneisen_parameter": 0.8, "slope_cm-1_per_GPa": 1.7, "kinetic_energy_and_motion": "Gd 63%, Cd 29%"}, {"frequency_cm-1": 134, "symmetry": "B", "allowed_in": "neither Raman nor infrared", "gruneisen_parameter": 1.0, "slope_cm-1_per_GPa": 2.2, "kinetic_energy_and_motion": "Cd 49%, Gd 34%, S 16%"}, {"frequency_cm-1": 135, "symmetry": "A", "allowed_in": "Raman and infrared", "gruneisen_parameter": 3.1, "slope_cm-1_per_GPa": 7.0, "kinetic_energy_and_motion": "Gd 57%, S 36%"}, {"frequency_cm-1": 137, "symmetry": "E1", "allowed_in": "Raman and infrared", "gruneisen_parameter": 1.0, "slope_cm-1_per_GPa": 2.2, "kinetic_energy_and_motion": "S 47%, Gd 32%, Al 21%"}, {"frequency_cm-1": 145, "symmetry": "E2", "allowed_in": "Raman", "gruneisen_parameter": 0.7, "slope_cm-1_per_GPa": 1.8, "kinetic_energy_and_motion": "S 57%, Al 33%; shifts AlS₄ groups"}, {"frequency_cm-1": 160, "symmetry": "A", "allowed_in": "Raman and infrared", "gruneisen_parameter": 1.7, "slope_cm-1_per_GPa": 4.5, "kinetic_energy_and_motion": "S 70%, Gd 24%; stretches Gd–S"}, {"frequency_cm-1": 169, "symmetry": "B", "allowed_in": "neither Raman nor infrared", "gruneisen_parameter": 1.8, "slope_cm-1_per_GPa": 5.2, "kinetic_energy_and_motion": "S 91%; stretches Gd–S"}, {"frequency_cm-1": 173, "symmetry": "A", "allowed_in": "Raman and infrared", "gruneisen_parameter": 0.97, "slope_cm-1_per_GPa": 2.8, "kinetic_energy_and_motion": "S 52%, Gd 43%; stretches Gd–S"}, {"frequency_cm-1": 174, "symmetry": "E1", "allowed_in": "Raman and infrared", "gruneisen_parameter": 1.16, "slope_cm-1_per_GPa": 3.4, "kinetic_energy_and_motion": "S 88%; stretches Gd–S"}, {"frequency_cm-1": 190, "symmetry": "E2", "allowed_in": "Raman", "gruneisen_parameter": 1.15, "slope_cm-1_per_GPa": 3.7, "kinetic_energy_and_motion": "S 92%; stretches Gd–S"}, {"frequency_cm-1": 198, "symmetry": "A", "allowed_in": "Raman and infrared", "gruneisen_parameter": 1.36, "slope_cm-1_per_GPa": 4.6, "kinetic_energy_and_motion": "S 93%; stretches Gd–S"}, {"frequency_cm-1": 199, "symmetry": "E2", "allowed_in": "Raman", "gruneisen_parameter": 1.68, "slope_cm-1_per_GPa": 5.7, "kinetic_energy_and_motion": "S 93%; stretches Gd–S"}, {"frequency_cm-1": 202, "symmetry": "E1", "allowed_in": "Raman and infrared", "gruneisen_parameter": 0.75, "slope_cm-1_per_GPa": 2.6, "kinetic_energy_and_motion": "S 85%; stretches Gd–S"}, {"frequency_cm-1": 204, "symmetry": "A", "allowed_in": "Raman and infrared", "gruneisen_parameter": 1.32, "slope_cm-1_per_GPa": 4.6, "kinetic_energy_and_motion": "S 86%; turns AlS₄ groups"}, {"frequency_cm-1": 205, "symmetry": "B", "allowed_in": "neither Raman nor infrared", "gruneisen_parameter": 1.22, "slope_cm-1_per_GPa": 4.2, "kinetic_energy_and_motion": "S 63%, Gd 18%, Al 17%; shifts AlS₄ groups"}, {"frequency_cm-1": 217, "symmetry": "B", "allowed_in": "neither Raman nor infrared", "gruneisen_parameter": 2.16, "slope_cm-1_per_GPa": 7.9, "kinetic_energy_and_motion": "S 97%; stretches Gd–S"}, {"frequency_cm-1": 217, "symmetry": "E1", "allowed_in": "Raman and infrared", "gruneisen_parameter": 1.27, "slope_cm-1_per_GPa": 4.7, "kinetic_energy_and_motion": "S 91%; stretches Gd–S"}, {"frequency_cm-1": 223, "symmetry": "E2", "allowed_in": "Raman", "gruneisen_parameter": 1.44, "slope_cm-1_per_GPa": 5.5, "kinetic_energy_and_motion": "S 93%; stretches Gd–S"}, {"frequency_cm-1": 230, "symmetry": "E1", "allowed_in": "Raman and infrared", "gruneisen_parameter": 1.48, "slope_cm-1_per_GPa": 5.8, "kinetic_energy_and_motion": "S 96%; stretches Gd–S"}, {"frequency_cm-1": 230, "symmetry": "E2", "allowed_in": "Raman", "gruneisen_parameter": 1.2, "slope_cm-1_per_GPa": 4.7, "kinetic_energy_and_motion": "S 94%; bends AlS₄ groups"}, {"frequency_cm-1": 254, "symmetry": "E1", "allowed_in": "Raman and infrared", "gruneisen_parameter": 1.25, "slope_cm-1_per_GPa": 5.4, "kinetic_energy_and_motion": "S 93%; stretches Gd–S and Cd–S"}, {"frequency_cm-1": 257, "symmetry": "E2", "allowed_in": "Raman", "gruneisen_parameter": 0.67, "slope_cm-1_per_GPa": 2.9, "kinetic_energy_and_motion": "S 96%; stretches Gd–S"}, {"frequency_cm-1": 265, "symmetry": "B", "allowed_in": "neither Raman nor infrared", "gruneisen_parameter": 0.58, "slope_cm-1_per_GPa": 2.6, "kinetic_energy_and_motion": "S 88%"}, {"frequency_cm-1": 266, "symmetry": "A", "allowed_in": "Raman and infrared", "gruneisen_parameter": 0.46, "slope_cm-1_per_GPa": 2.1, "kinetic_energy_and_motion": "S 83%, Al 17%; bends AlS₄ groups"}, {"frequency_cm-1": 272, "symmetry": "E2", "allowed_in": "Raman", "gruneisen_parameter": 1.0, "slope_cm-1_per_GPa": 4.6, "kinetic_energy_and_motion": "S 97%; stretches Gd–S"}, {"frequency_cm-1": 272, "symmetry": "B", "allowed_in": "neither Raman nor infrared", "gruneisen_parameter": 0.77, "slope_cm-1_per_GPa": 3.5, "kinetic_energy_and_motion": "S 88%; stretches Cd–S"}, {"frequency_cm-1": 289, "symmetry": "A", "allowed_in": "Raman and infrared", "gruneisen_parameter": 0.58, "slope_cm-1_per_GPa": 2.9, "kinetic_energy_and_motion": "S 95%; stretches Cd–S"}, {"frequency_cm-1": 293, "symmetry": "E1", "allowed_in": "Raman and infrared", "gruneisen_parameter": 0.95, "slope_cm-1_per_GPa": 4.7, "kinetic_energy_and_motion": "S 92%; stretches Gd–S"}, {"frequency_cm-1": 295, "symmetry": "B", "allowed_in": "neither Raman nor infrared", "gruneisen_parameter": 0.46, "slope_cm-1_per_GPa": 2.3, "kinetic_energy_and_motion": "S 93%; stretches Gd–S"}, {"frequency_cm-1": 351, "symmetry": "A", "allowed_in": "Raman and infrared", "gruneisen_parameter": 0.71, "slope_cm-1_per_GPa": 4.2, "kinetic_energy_and_motion": "S 100%; stretches Al–S symmetrically"}, {"frequency_cm-1": 354, "symmetry": "B", "allowed_in": "neither Raman nor infrared", "gruneisen_parameter": 0.74, "slope_cm-1_per_GPa": 4.4, "kinetic_energy_and_motion": "S 99%; stretches Al–S symmetrically"}, {"frequency_cm-1": 426, "symmetry": "E1", "allowed_in": "Raman and infrared", "gruneisen_parameter": 0.62, "slope_cm-1_per_GPa": 4.5, "kinetic_energy_and_motion": "Al 56%, S 44%; stretches Al–S antisymmetrically"}, {"frequency_cm-1": 440, "symmetry": "E2", "allowed_in": "Raman", "gruneisen_parameter": 0.59, "slope_cm-1_per_GPa": 4.4, "kinetic_energy_and_motion": "Al 56%, S 43%; stretches Al–S antisymmetrically"}, {"frequency_cm-1": 457, "symmetry": "A", "allowed_in": "Raman and infrared", "gruneisen_parameter": 0.97, "slope_cm-1_per_GPa": 7.5, "kinetic_energy_and_motion": "Al 61%, S 39%; stretches Al–S antisymmetrically"}, {"frequency_cm-1": 461, "symmetry": "B", "allowed_in": "neither Raman nor infrared", "gruneisen_parameter": 0.93, "slope_cm-1_per_GPa": 7.3, "kinetic_energy_and_motion": "Al 62%, S 37%; stretches Al–S antisymmetrically"}], "bulk_modulus_GPa": 59, "percent_change_of_axes_for_1_percent_of_volume": {"a": 0.34, "c": 0.32}}, "ground_state": {"method": "r²SCAN", "program": "dft", "energy_above_hull_meV_per_atom": 46, "magnetic_order": "antiferromagnetic", "kind_of_order_is_decided_in_this_method": false}, "notes_on_the_results": {"notes": ["A separate calculation of its harmonic spectrum, by frozen waves, found no imaginary mode at its own wavevectors.", "The remaining notes are on the crystal's structure and ground state.", "The magnetic order is undecided, since the lowest states are too close to rank with confidence."]}, "run_times": {"this_property": ["r²SCAN relaxation in a fixed cell, 9 runs (24 atoms, 96 k-points, spin-polarised): from 3.7 min (3 steps) to 8.5 min (4 steps) on 16 vCPUs (Intel Xeon), summing to 49 min.", "r²SCAN finite-difference Γ-point phonons with their ground state, 3 runs (24 atoms, 36 k-points, spin-polarised): 36 to 84 min each on 16 vCPUs, summing to 3.3 h.", "Together these used 65 vCPU-hours."]}}